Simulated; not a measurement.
{"formula": "SrHfF6", "space_group": "Cmme", "property": "infrared spectrum", "method": {"name": "r²SCAN, from the harmonic vibrations at Γ and the Born charges", "program": "dft", "known_error": "In our tests of r²SCAN on 200 measured infrared and Raman lines of 41 crystals, half of the frequencies were within 1.6% and nine in ten within 7%, soft ones worst, but no intensity was compared with a measurement."}, "notes": ["By symmetry, the optical modes are 6Ag + 5B1g + 6B2g + 7B3g, seen in Raman spectra alone; 6B1u + 6B2u + 5B3u, seen in infrared spectra alone; and 4Au, seen in neither.", "Only a few kinds of bond are examined in naming a mode's motion, so it may also stretch others.", "The lines are at their harmonic, transverse frequencies, and a negative one is imaginary. Stability away from Γ wasn't calculated. Intensities are areas, averaged over directions and for a mole of the formula as it's written. A relative one has the largest as 100, and is null where symmetry forbids the line. Brackets give the direction of the field that is absorbed. Only the main shares of the kinetic energy are given.", "The values leave out spin–orbit coupling.", "The remaining notes are on the crystal's structure and ground state.", "The gap of a halide in r²SCAN is typically 25 to 35% too narrow, by our tests."], "caution": "Some of these results are doubtful; see the notes after them.", "values": {"infrared_active_lines": 17, "strongest_line_cm-1": 462, "its_intensity_km_per_mol": 434, "total_intensity_km_per_mol": 2206, "highest_polar_longitudinal_frequency_cm-1": 581, "lines": [{"frequency_cm-1": -18, "symmetry": "B3g", "relative_intensity": null, "raman_active": true, "kinetic_energy": "F 100%"}, {"frequency_cm-1": 77, "symmetry": "B1g", "relative_intensity": null, "raman_active": true, "kinetic_energy": "F 85%, Hf 15%"}, {"frequency_cm-1": 95, "symmetry": "B3u (∥ a)", "relative_intensity": 17, "raman_active": false, "kinetic_energy": "Sr 73%"}, {"frequency_cm-1": 102, "symmetry": "B2g", "relative_intensity": null, "raman_active": true, "kinetic_energy": "Sr 43%, Hf 43%"}, {"frequency_cm-1": 115, "symmetry": "B3g", "relative_intensity": null, "raman_active": true, "kinetic_energy": "Sr 84%"}, {"frequency_cm-1": 119, "symmetry": "B1u (∥ c)", "relative_intensity": 16, "raman_active": false, "kinetic_energy": "F 62%, Sr 35%"}, {"frequency_cm-1": 123, "symmetry": "B2u (∥ b)", "relative_intensity": 24, "raman_active": false, "kinetic_energy": "F 60%, Sr 38%"}, {"frequency_cm-1": 128, "symmetry": "Ag", "relative_intensity": null, "raman_active": true, "kinetic_energy": "Sr 96%"}, {"frequency_cm-1": 135, "symmetry": "B1g", "relative_intensity": null, "raman_active": true, "kinetic_energy": "Hf 70%, F 30%"}, {"frequency_cm-1": 137, "symmetry": "B3u (∥ a)", "relative_intensity": 18, "raman_active": false, "kinetic_energy": "F 81%, Hf 16%"}, {"frequency_cm-1": 146, "symmetry": "Ag", "relative_intensity": null, "raman_active": true, "kinetic_energy": "F 97%"}, {"frequency_cm-1": 149, "symmetry": "B2g", "relative_intensity": null, "raman_active": true, "kinetic_energy": "F 61%, Hf 31%"}, {"frequency_cm-1": 160, "symmetry": "B1g", "relative_intensity": null, "raman_active": true, "kinetic_energy": "F 99%"}, {"frequency_cm-1": 165, "symmetry": "B2u (∥ b)", "relative_intensity": 17, "raman_active": false, "kinetic_energy": "F 92%"}, {"frequency_cm-1": 172, "symmetry": "B3u (∥ a)", "relative_intensity": 77, "raman_active": false, "kinetic_energy": "F 78%, Hf 21%"}, {"frequency_cm-1": 179, "symmetry": "B1u (∥ c)", "relative_intensity": 28, "raman_active": false, "kinetic_energy": "F 84%, Sr 16%"}, {"frequency_cm-1": 190, "symmetry": "B3g", "relative_intensity": null, "raman_active": true, "kinetic_energy": "Hf 59%, F 32%"}, {"frequency_cm-1": 196, "symmetry": "B2g", "relative_intensity": null, "raman_active": true, "kinetic_energy": "Sr 46%, F 43%"}, {"frequency_cm-1": 197, "symmetry": "Au", "relative_intensity": null, "raman_active": false, "kinetic_energy": "F 100%"}, {"frequency_cm-1": 212, "symmetry": "B3g", "relative_intensity": null, "raman_active": true, "kinetic_energy": "F 96%"}, {"frequency_cm-1": 218, "symmetry": "B1u (∥ c)", "relative_intensity": 0, "raman_active": false, "kinetic_energy": "F 50%, Sr 26%, Hf 24%"}, {"frequency_cm-1": 218, "symmetry": "B2u (∥ b)", "relative_intensity": 0, "raman_active": false, "kinetic_energy": "F 44%, Sr 32%, Hf 24%"}, {"frequency_cm-1": 231, "symmetry": "B2g", "relative_intensity": null, "raman_active": true, "kinetic_energy": "F 96%"}, {"frequency_cm-1": 239, "symmetry": "Au", "relative_intensity": null, "raman_active": false, "kinetic_energy": "F 100%"}, {"frequency_cm-1": 256, "symmetry": "Ag", "relative_intensity": null, "raman_active": true, "kinetic_energy": "F 100%"}, {"frequency_cm-1": 280, "symmetry": "B3g", "relative_intensity": null, "raman_active": true, "kinetic_energy": "F 75%, Hf 21%"}, {"frequency_cm-1": 295, "symmetry": "B1u (∥ c)", "relative_intensity": 16, "raman_active": false, "kinetic_energy": "F 89%"}, {"frequency_cm-1": 298, "symmetry": "B2u (∥ b)", "relative_intensity": 22, "raman_active": false, "kinetic_energy": "F 88%"}, {"frequency_cm-1": 302, "symmetry": "Ag", "relative_intensity": null, "raman_active": true, "kinetic_energy": "F 100%"}, {"frequency_cm-1": 340, "symmetry": "B2u (∥ b)", "relative_intensity": 12, "raman_active": false, "kinetic_energy": "F 96%"}, {"frequency_cm-1": 358, "symmetry": "B1u (∥ c)", "relative_intensity": 27, "raman_active": false, "kinetic_energy": "F 94%"}, {"frequency_cm-1": 366, "symmetry": "Au", "relative_intensity": null, "raman_active": false, "kinetic_energy": "F 100%", "motion": "stretches Hf–F"}, {"frequency_cm-1": 376, "symmetry": "B1g", "relative_intensity": null, "raman_active": true, "kinetic_energy": "F 92%", "motion": "stretches Hf–F"}, {"frequency_cm-1": 401, "symmetry": "B3u (∥ a)", "relative_intensity": 40, "raman_active": false, "kinetic_energy": "F 98%", "motion": "stretches Hf–F"}, {"frequency_cm-1": 403, "symmetry": "B2g", "relative_intensity": null, "raman_active": true, "kinetic_energy": "F 97%", "motion": "stretches Hf–F"}, {"frequency_cm-1": 441, "symmetry": "B1g", "relative_intensity": null, "raman_active": true, "kinetic_energy": "F 94%", "motion": "stretches Hf–F"}, {"frequency_cm-1": 445, "symmetry": "B3g", "relative_intensity": null, "raman_active": true, "kinetic_energy": "F 98%", "motion": "stretches Hf–F"}, {"frequency_cm-1": 462, "symmetry": "B2u (∥ b)", "relative_intensity": 100, "raman_active": false, "kinetic_energy": "F 88%", "motion": "stretches Hf–F"}, {"frequency_cm-1": 484, "symmetry": "B1u (∥ c)", "relative_intensity": 86, "raman_active": false, "kinetic_energy": "F 92%", "motion": "stretches Hf–F"}, {"frequency_cm-1": 487, "symmetry": "B3u (∥ a)", "relative_intensity": 8, "raman_active": false, "kinetic_energy": "F 99%", "motion": "stretches Hf–F"}, {"frequency_cm-1": 489, "symmetry": "B3g", "relative_intensity": null, "raman_active": true, "kinetic_energy": "F 97%", "motion": "stretches Hf–F"}, {"frequency_cm-1": 491, "symmetry": "Ag", "relative_intensity": null, "raman_active": true, "kinetic_energy": "F 100%", "motion": "stretches Hf–F"}, {"frequency_cm-1": 493, "symmetry": "B2g", "relative_intensity": null, "raman_active": true, "kinetic_energy": "F 90%", "motion": "stretches Hf–F"}, {"frequency_cm-1": 576, "symmetry": "Au", "relative_intensity": null, "raman_active": false, "kinetic_energy": "F 100%", "motion": "stretches Hf–F"}, {"frequency_cm-1": 581, "symmetry": "Ag", "relative_intensity": null, "raman_active": true, "kinetic_energy": "F 100%", "motion": "stretches Hf–F"}]}, "structure": {"cell": {"a": 7.502, "b": 10.926, "c": 5.321}, "sites": [["Sr", "4g", 0, 0.25, 0.4527], ["Hf", "4a", 0.25, 0, 0], ["F", "8m", 0, 0.0756, 0.1535], ["F", "16o", 0.189, 0.1279, 0.7395]], "relaxed_in": "r²SCAN", "starting_structure": "a calculated one from the Open Quantum Materials Database"}, "ground_state": {"method": "r²SCAN", "program": "dft", "energy_above_hull_meV_per_atom": 0, "magnetic_order": "none"}, "notes_on_the_results": {"notes": ["The second strongest line, at 484 cm⁻¹, is 86% as strong as the strongest, so a small error could make them change places.", "The Born charges, as means over directions and each element's atoms, are 2.65 for Sr, 4.56 for Hf and −1.20 for F. A line's dipole needn't follow from the mean Born charges, since their principal values run from −2.06 to −0.60 for F.", "The lowest vibration at Γ, at 18i cm⁻¹, is too near zero to tell whether the crystal would distort."]}, "run_times": {"this_property": ["r²SCAN DFPT Γ-point phonons, permittivity and Born charges with their ground state (16 atoms, 54 k-points, further k-points of its own for the field's response): 23 s on 16 vCPUs (AMD EPYC)."]}}